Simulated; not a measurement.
{"film": "amorphous In–Ga–Zn oxide (In:Ga:Zn = 1:4:1)", "defect": "a proton", "series": "Protons in whole cells of amorphous In–Ga–Zn oxides, from film to film", "method": "Plane-wave PAW DFT in our DFT code, at the one k-point (¼, ¼, ¼) and at the film's own fixed lattice. r²SCAN found the structures, with the middle of a smooth cutoff at 330 eV in the searches and then at 540 eV. HSE06, DD-PBE0 and HISS are single points at those structures, at 510 eV. DD-PBE0 has 1/ε∞ = 0.294 of exact exchange, by the film's calculated ε∞, and HISS is a double range-separated hybrid. An even number of electrons was relaxed without spin, and then tested for a lower magnetic state in r²SCAN, but not in the hybrids. \"HSE06, relaxed\" has each structure converged again in HSE06. The search alone was at the k-point (½, ½, ½). A site is named by the metals about its O in the perfect film. The proton was relaxed from three starts on every O, and from more on the lower ones, with no anneal of the film. The hydride was relaxed in holes throughout the cell, and again about the lowest. A minimum or a hop wasn't kept if its atoms that move over 0.5 Å are 20 or more, and form a chain across the cell, and so join their own images. A glass can relax for good when it's disturbed. So at low or limiting minima the defect was undone and the film relaxed, and any gain of over 0.05 eV was added back there, and at each minimum that is nearer to that film than to the first. That test can miss a gain, so a low site may still owe some of its depth to one. It can also find a gain that a form hadn't taken, which puts that form too high. H⁻ was also searched at a few single sites of the same cell, at (¼, ¼, ¼) and with its hops. The lowest of those forms count too where, after tests for a chain and for a gain, they lie clearly under the others in r²SCAN or in a hybrid's single point. At −1, H was also searched throughout the cell as a hydroxyl beside two electrons that metals trap, mostly by drawing two metals together as the O between them made way. That search was at (¼, ¼, ¼), and passed over any form whose undoing left the glass itself lower. Each such form has its own correction for images. It had no hops, so how fast it arises is unknown. Hops between those minima were then tried in rounds, the likeliest to carry the flow first, by nudged elastic bands or from guessed saddles, and each saddle was converged and relaxed down both sides. It gets the lesser of their gains, and lies no lower than either. A converged elastic band also joins its own ends, at its top, and a low one that failed to was run longer, with twice the images. A band can step over a narrow saddle or a gain, or pass through a minimum or a hop that spans the cell, and so may join its ends too low. The search paired only minima whose O lie within 3.5 Å in the perfect film, and tried at most two hops between two O. But the film can shift two O together, so a last stage also allowed pairs whose O lie further apart, and any hop that was guessed to be low. It tried those that were likely to lower the way across, in up to six rounds. The long-range barrier is the top of the lowest way that was found from a site to its own periodic image, over the cell's lowest site, without the zero-point energy. The diffusivity D is that of one defect in equilibrium on the whole periodic network, as the mean of three axes. The search aims at the lowest way in any direction, so D is often that of one channel, which repeats from cell to cell. Rates are from harmonic transition-state theory with quantum modes and no thermal expansion, times Skodje and Truhlar's tunnelling factor for a parabolic barrier. A prefactor is one saddle's rate divided by exp(−barrier/kT), so it includes the zero-point energy, which the barrier leaves out. Every method's rate has r²SCAN's prefactor, in which any other mode within 15 cm⁻¹ of zero counts as 15. The modes are the whole cell's, at the search's settings. A site's share of the time includes its vibrations' free energy, and a rate from the lowest site counts only for that site's share. Only the sites and saddles that matter most were converged at 540 eV, and have their own hybrids and modes. The rest keep the search's energies, moved as those moved on average, though a hybrid can reorder them by a few tenths of an eV. A linear fit of ours, of the hybrids' energies to interatomic distances, then picked any further minima of charge +1 that a hybrid might put under the lowest, and up to three of those were converged too. One was passed over if it lay in another relaxed film, or if its own or a neighbour's undoing showed a gain in r²SCAN, or by that fit one of over half its depth in a hybrid. No value is the fit's. It also picked saddles to converge, where their assumed heights made a hybrid's way across seem too low or too high. A step's free energy is never taken as lower than that of either end. Where unconverged minima more than halved D in that way, the weightiest were converged too. A missed hop would make D too low, and a missed deeper site too high. A real film also has rarer and deeper sites than one cell, and other defects that trap, so fewer defects should move more slowly there. A formation energy has the Fermi level at the same method's conduction edge, with the atoms at rest, counts O from ½O₂ and H from ½H₂, and has Kumagai and Oba's correction for a charge's images, as the mean over the cell's converged structures at that charge. The level is the Fermi level at which the lowest forms that were found at the two charges tie, wherever they lie in the cell. It's counted from that edge, so one in the gap is negative. D at the edge is for the Fermi level at the conduction edge, if the proton freely becomes the cell's lowest hydride or, where that was searched, its lowest hydroxyl beside two trapped electrons, which are assumed not to move. It counts H's own three modes in each. A hydride can in fact hop, which may raise it by several decades where the (+1/−1) level is in the gap, while a lower form at −1 would lower it. In, Ga and Zn count as bonded to O within 2.65, 2.35 and 2.5 Å, and to H within 2.45, 2.2 and 2.25. A bond to O is broken or made if it passes that by 0.15 Å on both sides. Each quantity is over those cells that have it.", "film's_making": "The film is modelled by 8 cubic, periodic and stoichiometric cells of 174 atoms, with no surface and no hydrogen of their own. A learned potential cooled each from a melt, at 10 K/ps from 1,900 to 700 K, at no pressure. r²SCAN relaxed the cells to zero pressure, though a cube keeps a shear stress of about 1 GPa, and aged them: it put a vacancy (neutral, and +2) or a proton at each O, or a hydride beside each metal atom, relaxed, undid that and relaxed again, and kept any form that was over 0.04 eV lower with no O–O or metal–metal bond. A wider search can still find lower ones. A sputtered or ALD film isn't made so, and its structure may differ.", "known_errors": {"sites": "In six cells of different compositions, r²SCAN's search for the proton went on with more starts at every O and about 70% more hops, which lowered the lowest site in one, by 0.06 eV. An anneal by a learned potential, of 32 ps at up to 900 K, then led to a deeper site in two, by 0.12 and 0.18 eV (9 and 15% of the long-range barrier), or in all six, by up to 0.5, if changes that span the cell count. None of those cells was of lowered density. Some of a site's depth in a hybrid may be a gain of the film's that r²SCAN lacks. The remaining tests were of defects at single sites in such films. Forms in five compositions were relaxed again in cells eight times as large, in r²SCAN at the lower cutoff and with no new search. Some bare vacancies then gave their electrons to the band, and fell by 0.4 to 1.5 eV (30% of r²SCAN's gap or more), so the small cell can hold forms that a film wouldn't. They were all three neutral ones whose filled level lay within 0.3 eV of the conduction edge, three of 13 from there to 0.7, and seven of nine at +1 within 0.6, but none of 13 deeper forms. With electrons kept at the defect, 39 levels moved by 0.05 eV (root mean square; 4% of that gap), and 81 formation energies by 0.06, but 20 others, in which more than five atoms move over 0.5 Å, by 0.18 (15%). At the same structures, 16 r²SCAN levels differed in VASP by 0.04 eV, and 40 formation energies by 0.07 (root mean squares; 3 and 5% of the gap). From each method's conduction edge, 29 levels lay on average 0.57 eV higher in r²SCAN than in the RPA with G₀W₀'s edge, and 0.40 higher in HSE06 (19 and 14% of G₀W₀'s gap). DD-PBE0's and HISS's differed from the RPA's by 2 and 5% of it (root mean squares), though their gaps are 17% wider. Those tests were made before the hydroxyl was searched at −1. With about twice the starts its energy stayed within 0.05 eV at 17 of 24 sites, fell at six, by up to 0.3 eV (about 25% of r²SCAN's gap), and rose at one, by 0.4. A site then also starts from the whole cell's other minima, which lowered about one in eight, by a median of 0.3 eV and up to 1.2. Others may be missed by as much. In cells eight times as large, 20 forms with two electrons trapped beside one H were relaxed again too. Five of the nine whose filled level lay over r²SCAN's conduction edge or within 0.3 eV of it gave them to the band, but none of 11 deeper ones. With their electrons kept, their levels moved by 0.05 eV (root mean square; 3% of r²SCAN's gap). With the hydroxyl, 13 r²SCAN levels differed in VASP by 0.02 eV (2% of the gap), and 11 lay on average 0.57 eV over the RPA's, HSE06's 0.36 over, DD-PBE0's 0.04 under and HISS's 0.06 over (19, 12, 1 and 2% of G₀W₀'s gap). The correction for images puts its whole charge at the H, which by a model of two point charges lowers its level by about 0.02 eV.", "diffusion": "In six cells of different compositions, r²SCAN's search went on with more starts at every O and about 70% more hops, but within its limits on which minima it pairs. That moved the barrier by at most 0.04 eV (3%), and D at 300 °C by at most 0.4 of a decade. An anneal by a learned potential, of 32 ps at up to 900 K, then led to a deeper site in two, by 0.12 and 0.18 eV (9 and 15% of the barrier, and about a decade in D), or in all six, by up to 0.5, if changes that span the cell count. In 14 cells the lowest site and the two weightiest saddles were converged again in a cell eight times as large, in r²SCAN at the lower cutoff and with no new search. The heights of 27 saddles moved by 0.12 eV (root mean square; 9% of the mean barrier), and by up to 0.3, while 1 didn't converge. None of those cells was of lowered density. Some of a site's depth in a hybrid may be a gain of the film's that r²SCAN lacks. The remaining tests were of single hops in such films. At the full cutoff and with opposite finite differences, 12 hops' r²SCAN prefactors moved by 0.08 of a decade (root mean square; 20%), but the harmonic approximation itself wasn't tested. At the same structures, 31 r²SCAN barriers differed in VASP by 0.05 eV (root mean square; 6%). Against the RPA at the same structures, 36 barriers of defects with H were on average 12% lower in r²SCAN, and 7 to 8% in HSE06 and DD-PBE0, while HISS's scattered by 12%. For 24 of bare vacancies, the root mean square difference was 5% in HSE06 and DD-PBE0, 10% in r²SCAN and 14% in HISS."}, "lab_check": {"sites": "We found no measured thermodynamic level or formation energy of this defect in an amorphous film, so those and their trends with composition are unchecked. r²SCAN and HSE06 make H a shallow donor in crystalline ZnO, In₂O₃ and β-Ga₂O₃, as H or muonium is observed to be, while DD-PBE0 and HISS put its (+1/−1) level 0.3 eV under β-Ga₂O₃'s conduction edge. In dense amorphous InGaZnO₄ each method makes the lowest H⁺ stabler than the lowest H⁻ up to the conduction edge, in all eight cells, and in HSE06 no neutral atom was stable at any of 58 sites, as measured carriers and muons imply. A hydroxyl beside two trapped electrons, which was searched after that check, is stabler than the cell's lowest H⁺ at the edge in one of them in DD-PBE0 and HISS, and in none in r²SCAN or HSE06. With no bar set, H⁻'s filled level there (at the 50 or so sites where it stood out from the valence band) was on average 27% shallower in HSE06 than a measured state that grows with H but may be OH's, and 3 to 6% deeper in HISS and DD-PBE0. Five of hydrogen's harmonic wavenumbers in crystalline ZnO and In₂O₃ were 5.3% from measured ones in r²SCAN (root mean square, with the stretches' anharmonicity taken out), which just misses our bar of 5%. HSE06's gap of amorphous InGaZnO₄ is 21% under measured ones, and DD-PBE0's and HISS's are 8 to 9% over.", "diffusion": "For H⁺ in crystalline In₂O₃, HSE06's diffusivity at 450 °C was 6 times the measured one, within our bar of 30 times, but its activation energy was 44% (0.21 eV) too high, which misses our bar of 25%. In amorphous InGaZnO₄, HSE06's diffusivity (a geometric mean of eight cells) was off from four measured ones by a factor of 12 (from the logarithms' root mean square), within the bar of 30, being about 12 times too low at 100 °C and 19 times too high at 400. Its activation energy was 54% (0.44 eV) over the slope through those four, which misses the bar of 25%, and the other methods' were 46 to 68% over. The search was widened after the first comparison, in which HSE06 had a factor of 14 and 61%. The four are from one study, by way of a later paper's figure, of films rich in H whose ratio we took to be 1:1:1, and don't lie on one line: deuterium's slope up to 200 °C is 0.89 eV, and H's from 300 °C is 1.29. In crystalline ZnO, where we set no bar as measured slopes disagree, HSE06's diffusivity at 300 °C was about 85 times two measured ones, which traps may lower. Models of films' anneals and transistors' drift that were built on like calculations have missed their tests against measurements."}, "density_g/cm³": 5.53, "cells": 8, "the level (+1/−1) between a cell's lowest forms, with H⁻ alone at −1, from the conduction edge, in eV": {"cells": 8, "mean": {"r²SCAN": 0.66, "HSE06": 0.47, "DD-PBE0": 0.0, "HISS": 0.11, "HSE06, relaxed": 0.44}, "standard_deviation": {"r²SCAN": 0.18, "HSE06": 0.19, "DD-PBE0": 0.19, "HISS": 0.2, "HSE06, relaxed": 0.19}, "least": {"r²SCAN": 0.47, "HSE06": 0.27, "DD-PBE0": -0.2, "HISS": -0.09, "HSE06, relaxed": 0.25}, "most": {"r²SCAN": 0.98, "HSE06": 0.82, "DD-PBE0": 0.35, "HISS": 0.49, "HSE06, relaxed": 0.79}}, "the level (+1/−1) between a cell's lowest forms, with the lower of H⁻ and a hydroxyl beside two trapped electrons, from the conduction edge, in eV": {"cells": 8, "mean": {"r²SCAN": 0.5, "HSE06": 0.28, "DD-PBE0": -0.19, "HISS": -0.05, "HSE06, relaxed": 0.25}, "standard_deviation": {"r²SCAN": 0.11, "HSE06": 0.14, "DD-PBE0": 0.14, "HISS": 0.15, "HSE06, relaxed": 0.14}, "least": {"r²SCAN": 0.38, "HSE06": 0.09, "DD-PBE0": -0.39, "HISS": -0.27, "HSE06, relaxed": 0.06}, "most": {"r²SCAN": 0.71, "HSE06": 0.52, "DD-PBE0": 0.05, "HISS": 0.24, "HSE06, relaxed": 0.49}, "note": "In 1 of those cells it rests on a trap that is shallow in r²SCAN, and half or more of such forms ionised in a larger cell."}, "a cell's lowest formation energy at charge +1, with the Fermi level at the conduction edge, in eV": {"cells": 8, "mean": {"r²SCAN": -0.87, "HSE06": -0.69, "DD-PBE0": -0.24, "HISS": -0.43, "HSE06, relaxed": -0.67}, "standard_deviation": {"r²SCAN": 0.16, "HSE06": 0.18, "DD-PBE0": 0.19, "HISS": 0.2, "HSE06, relaxed": 0.18}, "least": {"r²SCAN": -1.09, "HSE06": -0.94, "DD-PBE0": -0.51, "HISS": -0.71, "HSE06, relaxed": -0.92}, "most": {"r²SCAN": -0.67, "HSE06": -0.41, "DD-PBE0": 0.05, "HISS": -0.08, "HSE06, relaxed": -0.38}}, "a cell's lowest formation energy at charge −1 as H⁻, with the Fermi level at the conduction edge, in eV": {"cells": 8, "mean": {"r²SCAN": 0.44, "HSE06": 0.26, "DD-PBE0": -0.25, "HISS": -0.2, "HSE06, relaxed": 0.22}, "standard_deviation": {"r²SCAN": 0.23, "HSE06": 0.24, "DD-PBE0": 0.25, "HISS": 0.27, "HSE06, relaxed": 0.24}, "least": {"r²SCAN": 0.18, "HSE06": -0.04, "DD-PBE0": -0.57, "HISS": -0.58, "HSE06, relaxed": -0.08}, "most": {"r²SCAN": 0.89, "HSE06": 0.7, "DD-PBE0": 0.2, "HISS": 0.26, "HSE06, relaxed": 0.66}}, "the long-range barrier at charge +1, in eV": {"cells": 8, "mean": {"r²SCAN": 1.39, "HSE06": 1.42, "DD-PBE0": 1.45, "HISS": 1.54, "HSE06, relaxed": 1.42}, "standard_deviation": {"r²SCAN": 0.14, "HSE06": 0.12, "DD-PBE0": 0.11, "HISS": 0.12, "HSE06, relaxed": 0.11}, "least": {"r²SCAN": 1.19, "HSE06": 1.25, "DD-PBE0": 1.29, "HISS": 1.39, "HSE06, relaxed": 1.26}, "most": {"r²SCAN": 1.58, "HSE06": 1.6, "DD-PBE0": 1.61, "HISS": 1.71, "HSE06, relaxed": 1.6}}, "D's activation energy from 100 to 400 °C, in eV": {"cells": 8, "mean": {"r²SCAN": 1.33, "HSE06": 1.36, "DD-PBE0": 1.38, "HISS": 1.47, "HSE06, relaxed": 1.35}, "standard_deviation": {"r²SCAN": 0.12, "HSE06": 0.13, "DD-PBE0": 0.13, "HISS": 0.1, "HSE06, relaxed": 0.13}, "least": {"r²SCAN": 1.19, "HSE06": 1.16, "DD-PBE0": 1.21, "HISS": 1.36, "HSE06, relaxed": 1.16}, "most": {"r²SCAN": 1.52, "HSE06": 1.57, "DD-PBE0": 1.57, "HISS": 1.61, "HSE06, relaxed": 1.57}}, "the formation energy at charge +1 at the top of the lowest way of hops across a cell, with the Fermi level at the conduction edge, in eV": {"cells": 8, "mean": {"r²SCAN": 0.51, "HSE06": 0.73, "DD-PBE0": 1.2, "HISS": 1.11, "HSE06, relaxed": 0.76}, "standard_deviation": {"r²SCAN": 0.13, "HSE06": 0.14, "DD-PBE0": 0.15, "HISS": 0.16, "HSE06, relaxed": 0.14}, "least": {"r²SCAN": 0.38, "HSE06": 0.57, "DD-PBE0": 1.04, "HISS": 0.95, "HSE06, relaxed": 0.59}, "most": {"r²SCAN": 0.68, "HSE06": 0.94, "DD-PBE0": 1.42, "HISS": 1.36, "HSE06, relaxed": 0.96}}, "log10 of D, in cm²/s, at 100 °C": {"cells": 8, "mean": {"r²SCAN": -19.3, "HSE06": -19.7, "DD-PBE0": -19.9, "HISS": -21.2, "HSE06, relaxed": -19.6}, "standard_deviation": {"r²SCAN": 1.3, "HSE06": 1.5, "DD-PBE0": 1.6, "HISS": 1.7, "HSE06, relaxed": 1.5}}, "log10 of D, in cm²/s, at 200 °C": {"cells": 8, "mean": {"r²SCAN": -15.5, "HSE06": -15.8, "DD-PBE0": -16.0, "HISS": -17.0, "HSE06, relaxed": -15.8}, "standard_deviation": {"r²SCAN": 1.0, "HSE06": 1.2, "DD-PBE0": 1.3, "HISS": 1.4, "HSE06, relaxed": 1.2}}, "log10 of D, in cm²/s, at 300 °C": {"cells": 8, "mean": {"r²SCAN": -13.0, "HSE06": -13.3, "DD-PBE0": -13.4, "HISS": -14.3, "HSE06, relaxed": -13.3}, "standard_deviation": {"r²SCAN": 0.8, "HSE06": 1.0, "DD-PBE0": 1.1, "HISS": 1.2, "HSE06, relaxed": 1.0}}, "log10 of D, in cm²/s, at 400 °C": {"cells": 8, "mean": {"r²SCAN": -11.3, "HSE06": -11.5, "DD-PBE0": -11.7, "HISS": -12.4, "HSE06, relaxed": -11.5}, "standard_deviation": {"r²SCAN": 0.7, "HSE06": 0.8, "DD-PBE0": 0.9, "HISS": 1.1, "HSE06, relaxed": 0.8}}, "log10 of D at the edge, in cm²/s, at 100 °C": {"cells": 8, "mean": {"r²SCAN": -19.3, "HSE06": -19.7, "DD-PBE0": -25.3, "HISS": -23.9, "HSE06, relaxed": -19.7}, "standard_deviation": {"r²SCAN": 1.3, "HSE06": 1.5, "DD-PBE0": 2.9, "HISS": 2.0, "HSE06, relaxed": 1.5}}, "log10 of D at the edge, in cm²/s, at 200 °C": {"cells": 8, "mean": {"r²SCAN": -15.5, "HSE06": -15.8, "DD-PBE0": -20.1, "HISS": -19.0, "HSE06, relaxed": -15.8}, "standard_deviation": {"r²SCAN": 1.0, "HSE06": 1.2, "DD-PBE0": 2.3, "HISS": 1.6, "HSE06, relaxed": 1.2}}, "log10 of D at the edge, in cm²/s, at 300 °C": {"cells": 8, "mean": {"r²SCAN": -13.0, "HSE06": -13.3, "DD-PBE0": -16.7, "HISS": -15.9, "HSE06, relaxed": -13.3}, "standard_deviation": {"r²SCAN": 0.8, "HSE06": 1.0, "DD-PBE0": 1.9, "HISS": 1.3, "HSE06, relaxed": 1.0}}, "log10 of D at the edge, in cm²/s, at 400 °C": {"cells": 8, "mean": {"r²SCAN": -11.3, "HSE06": -11.5, "DD-PBE0": -14.3, "HISS": -13.7, "HSE06, relaxed": -11.5}, "standard_deviation": {"r²SCAN": 0.7, "HSE06": 0.8, "DD-PBE0": 1.6, "HISS": 1.2, "HSE06, relaxed": 0.8}}, "r²SCAN's_energy_at_charge_+1,_over_its_cell's_mean,_by_the_metals_about_the_O_eV": {"GaZn2": "-0.35, with a standard deviation of 0.28 over 13 sites", "InGaZn": "-0.26, with a standard deviation of 0.30 over 61 sites", "In2Ga": "-0.16, with a standard deviation of 0.29 over 38 sites", "InGa2": "-0.04, with a standard deviation of 0.34 over 183 sites", "Ga2Zn": "-0.02, with a standard deviation of 0.34 over 136 sites", "In2GaZn": "-0.01, with a standard deviation of 0.23 over 20 sites", "InGaZn2": "0.01, with a standard deviation of 0.33 over 16 sites", "Ga3": "0.08, with a standard deviation of 0.39 over 170 sites", "Ga2Zn2": "0.10, with a standard deviation of 0.44 over 20 sites", "InGa2Zn": "0.12, with a standard deviation of 0.31 over 40 sites", "Ga4": "0.24, with a standard deviation of 0.22 over 11 sites", "InGa3": "0.25, with a standard deviation of 0.33 over 17 sites", "In2Ga2": "0.27, with a standard deviation of 0.40 over 22 sites", "Ga3Zn": "0.28, with a standard deviation of 0.49 over 27 sites"}}